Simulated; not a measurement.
{"formula": "BeGeP2", "space_group": "I-42d", "property": "point defect", "of": {"defect": "P vacancy"}, "method": {"name": "HSE06 supercell at one k-point, with the atoms held where r²SCAN left them after a search in PBEsol, and corrected for its size", "program": "VASP 6.6.1, with our DFT code for the band gap and the permittivities, our DFT code for the step to the valence-band top, and pydefect 0.10.1 for the correction", "known_error": "Seven anion vacancies' levels were 0.5 eV from measured ones on average. Any check of this hybrid's levels against measurement, here or in the notes, used r²SCAN's step from the supercell's highest filled level to the valence-band top. None was repeated with the hybrid's own step, which is used here. That step is calculated in our DFT code, and is taken to be the same in VASP."}, "notes": ["Charges from +3 to −1 were calculated, in a supercell of 48 atoms whose images lie 9.7 Å apart. There, at one mean-value k-point, away from Γ, VASP relaxed twelve defect structures with PBEsol, and then, with r²SCAN, the best at each charge that the defect held. A relaxation stops, often at its first step in the second functional, once it is predicted to gain under 4 meV more in the first or 8 meV in the second, and that gain is counted. One that runs out of steps may have up to 50 meV left. The size correction (after Kumagai and Oba) uses a static permittivity of 10.6 to 10.9 by axis.", "The remaining notes are on the crystal's structure and ground state.", "The gap in r²SCAN is typically 20 to 30% too narrow, by our tests."], "structure": {"cell": {"a": 5.185, "c": 10.399}, "sites": [["Be", "4a", 0, 0, 0], ["Ge", "4b", 0, 0, 0.5], ["P", "8d", 0.2245, 0.25, 0.125]], "relaxed_in": "r²SCAN", "starting_structure": "a calculated one from the Materials Project"}, "values": {"host_band_gap_eV": 1.62, "stable_charges": [1, 0, -1], "transition_levels": [{"charges": "+1/0", "above_valence_band_eV": 0.56, "below_conduction_band_eV": 1.06}, {"charges": "0/-1", "above_valence_band_eV": 1.08, "below_conduction_band_eV": 0.54}]}, "ground_state": {"method": "r²SCAN", "program": "our DFT code", "energy_above_hull_meV_per_atom": 0, "magnetic_order": "none"}, "notes_on_the_results": {"notes": ["VASP then ran HSE06 on three of the defect's structures and on the perfect cell, with the atoms held. Those are the states that were stable in r²SCAN or might become so, and the hybrid hasn't tested any other charge. The valence-band top is the perfect cell's highest level, moved by HSE06's own step from its k-point to the true top, and the gap of 1.6 eV is HSE06's by our DFT code. The step from the perfect cell's highest filled level to the valence-band top is 0.63 eV, by two HSE06 runs in our DFT code on r²SCAN's structures: the perfect supercell at its one k-point, and the crystal's own cell on a k-mesh. Having only one k-point shifts that level, usually downwards through the exact exchange, and counting the step from it cancels that error.", "As the Fermi level rises through the gap, the defect's charge goes from +1 to 0, then −1. (+1/0) lies 0.56 eV above the valence-band top and 1.06 eV below the conduction-band bottom. (0/−1) lies 1.08 eV above the valence-band top and 0.54 eV below the conduction-band bottom.", "Counting from the valence-band top, the study from r²SCAN's energies, in the same gap, has (+1/0) at 0.54 eV; (0/−1) at 1.11 eV.", "At a charge of +1, its 2 nearest Be (at first 2.17 Å away) move about 0.4 Å outwards, and its 2 nearest Ge (at first 2.33 Å away) move about 0.2 Å inwards. At a charge of 0, with one unpaired electron and 53% of the atoms' spin on two Ge, its 2 nearest Be (at first 2.17 Å away) move about 0.35 Å outwards, and its 2 nearest Ge (at first 2.33 Å away) move about 0.25 Å inwards. At a charge of −1, its 2 nearest Be (at first 2.17 Å away) move about 0.25 Å outwards, and its 2 nearest Ge (at first 2.33 Å away) move about 0.3 Å inwards."]}, "run_times": {"this_property": ["Our DFT code, r²SCAN single point (8 atoms, 75 k-points): 6 s on 4 vCPUs (AMD EPYC).", "Our DFT code, HSE06 single point with band energies (8 atoms, 147 k-points, bands at 1 k-point): 7.2 min on 16 vCPUs (AMD EPYC).", "Our DFT code, r²SCAN single point with band energies (8 atoms, 147 k-points, bands at 4 k-points): 7 s on 4 vCPUs (AMD EPYC).", "Our DFT code, r²SCAN DFPT Γ-point phonons, permittivity and Born charges with their ground state (8 atoms, 147 k-points, further k-points of its own for the field's response): 70 s on 4 vCPUs (Intel Xeon Platinum 8488C).", "pydefect, finite-size charge corrections, 13 runs: 2 to 3 s each on 4 vCPUs, summing to 34 s.", "Our DFT code, HSE06 single point of the perfect supercell for the step to the valence-band top (48 atoms, 1 k-point): 12 s on 16 vCPUs (Intel Xeon).", "Our DFT code, HSE06 single point with band edges for the step to the valence-band top (8 atoms, 180 k-points): 16 s on 16 vCPUs (Intel Xeon).", "Its runs, timed or not, include those on the perfect crystal, and the semilocal search for the defect's structures."]}}